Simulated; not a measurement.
{"formula": "Zr3Ir2Zn3", "space_group": "P-62m", "property": "Mössbauer parameters", "of": {"nucleus": "193Ir"}, "method": {"name": "r²SCAN", "program": "dft", "known_error": "These runs use's own PAW data, which differ from the ground state's."}, "notes": ["Spin–orbit coupling is left out, which can move the gradients at and beside Ir. In our tests it moved some heavy elements' by next to nothing, and Bi's in Bi₂Se₃ by over half."], "structure": {"cell": {"a": 7.052, "c": 3.378}, "sites": [["Zr", "3f", 0.4154, 0, 0], ["Ir", "2d", "1/3", "2/3", 0.5], ["Zn", "3g", 0.7758, 0, 0.5]], "relaxed_in": "r²SCAN", "starting_structure": "a guess, made by putting other elements into a known structure and scaling its cell"}, "values": {"sites": {"Ir": {"isomer_shift_mm_per_s": 2.36, "quadrupole_splitting_mm_per_s": 4.19, "Vzz_1e21_V_per_m2": 27.2, "asymmetry": 0, "Vzz_axis": "along c"}}}, "ground_state": {"method": "r²SCAN", "program": "dft", "energy_above_hull_meV_per_atom": 113, "magnetic_order": "none"}, "notes_on_the_results": {"notes": ["The parameters are for atoms at rest. Velocities are for the γ ray of 73 keV. The splitting has the sign of eQVzz, for the ground level's tabulated quadrupole moment Q of +751 mb (Stone, IAEA, INDC(NDS)-0833, 2021).", "By Löwdin's projections in the DFT code, Ir's d orbitals hold 8.11 electrons, and dxy + dx²−y² − (dxz + dyz)/2 − dz² is +0.04, with z along the axis of Vzz. These counts move charge from anions to cations, so they compare only between sites with like neighbours, and to about 0.03 electron. A positive imbalance makes Vzz more positive, but uneven p orbitals, which aren't counted, often outweigh it.", "The isomer shift is against Ir metal, from the density at the nucleus by a straight line that is fitted to the measured shifts of 7 sites. So few sites make the known error itself unsure, and five of them are complex ions, which we calculated in salts of our own choice."]}, "run_times": {"this_property": ["r²SCAN single point with electric field gradients (8 atoms, 3,456 k-points): 1.8 min on 4 vCPUs (Intel Xeon).", "r²SCAN single point with electric field gradients on a coarser k-mesh as a check (8 atoms, 1,539 k-points): 21 s on 4 vCPUs (Intel Xeon).", "r²SCAN single point (8 atoms, 735 k-points): 39 s on 4 vCPUs (Intel Xeon).", "Together these used 11 vCPU-minutes."]}}